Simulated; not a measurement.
{"material": "amorphous Fe₆₀B₂₀Ni₂₀", "nominal_atomic_percent": {"B": 20.0, "Fe": 60.0, "Ni": 20.0}, "how_its_cells_were_made": "The learned potential PET-OMat-S 1.0 cooled 4 melts of about 100 atoms (starting temperature 2400 to 2700 K) at 66 to 73 K/ps, with its pressure corrected to DFT's, to 45% of their starting temperature, and then to 300 K in a few ps. VASP, in r²SCAN at one k-point, with collinear spin from a ferromagnetic start, then relaxed each glass's atoms and volume at 0 K. So fast a quench leaves more disorder than a real glass has, and the composition may really crystallise or unmix.", "cell": "Number 3 of 4. One cell's values scatter about the glass's.", "atoms_in_the_cell": {"B": 20, "Fe": 60, "Ni": 20}, "structure": {"method": "A learned potential's quench, relaxed in r²SCAN by VASP.", "cubic_cell_side_angstrom": 10.116, "positions_angstrom": {"B": [[0.59, 7.35, 8.97], [2.74, 3.83, 6.76], [8.5, 1.18, 7.31], [4.74, 0.53, 4.95], [0.7, 0.81, 10.06], [2.57, 0.04, 7.08], [5.59, 9.23, 1.49], [6.04, 8.48, 3.15], [9.93, 3.52, 9.75], [9.49, 7.62, 2.09], [1.16, 4.55, 4.43], [2.57, 7.21, 6.37], [1.78, 9.49, 3.86], [8.42, 4.97, 2.88], [1.63, 3.04, 3.56], [3.8, 3.67, 0.63], [4.18, 7.32, 5.59], [9.45, 6.24, 5.86], [3.47, 6.82, 2.4], [6.73, 2.73, 9.95]], "Fe": [[2.02, 0.17, 1.77], [5.04, 2.56, 4.15], [9.72, 3.47, 3.48], [9.04, 9.77, 8.87], [6.05, 6.63, 6.52], [6.77, 1.16, 8.36], [1.31, 5.54, 6.28], [1.28, 2.69, 5.65], [4.17, 4.75, 2.59], [4.8, 2.12, 9.34], [1.33, 8.58, 7.52], [5.69, 4.66, 0.34], [3.9, 5.53, 6.63], [7.91, 3.31, 1.55], [9.6, 4.12, 5.78], [1.53, 7.85, 2.56], [9.19, 7.52, 7.64], [4.8, 2.8, 6.59], [7.38, 2.98, 3.92], [1.72, 4.3, 0.2], [4.66, 0.4, 7.08], [5.57, 7.1, 1.44], [1.05, 0.25, 5.64], [9.04, 9.55, 6.38], [5.61, 8.78, 5.26], [3.05, 2.52, 2.2], [2.33, 6.36, 8.45], [2.92, 1.25, 4.25], [3.15, 3.97, 4.71], [3.87, 8.95, 3.05], [7.67, 8.92, 1.95], [1.22, 8.9, 10.02], [7.09, 8.58, 9.85], [0.45, 2.4, 1.38], [6.82, 0.77, 0.71], [6.68, 0.94, 5.85], [2.87, 0.02, 9.09], [8.79, 1.78, 9.91], [3.51, 5.84, 0.53], [9.91, 5.48, 8.9], [5.82, 0.52, 3.16], [4.99, 6.67, 8.92], [9.77, 9.05, 3.6], [7.21, 3.19, 6.29], [1.84, 5.02, 2.51], [9.09, 1.6, 5.29], [7.67, 7.09, 3.34], [0.62, 1.07, 7.91], [3.67, 4.21, 8.69], [9.98, 6.14, 3.75], [6.01, 4.44, 8.02], [6.4, 4.92, 2.81], [0.62, 1.2, 3.45], [3.95, 8.25, 7.56], [7.77, 6.11, 1.15], [5.52, 2.67, 1.74], [5.09, 9.48, 9.38], [2.64, 6.42, 4.33], [2.37, 2.13, 9.94], [0.71, 7.85, 5.33]], "Ni": [[9.69, 9.91, 1.26], [4.24, 0.57, 1.15], [5.56, 4.68, 5.11], [9.21, 7.66, 0.12], [7.82, 5.28, 4.82], [9.08, 2.99, 7.79], [8.0, 7.58, 5.62], [9.78, 4.86, 1.32], [2.84, 1.97, 7.56], [5.06, 6.81, 3.84], [3.11, 9.1, 5.41], [1.24, 6.62, 0.62], [8.17, 5.32, 7.18], [3.4, 8.26, 0.69], [6.76, 8.81, 7.48], [7.29, 6.47, 8.96], [8.41, 1.18, 2.76], [1.22, 3.75, 8.05], [7.98, 4.25, 9.51], [7.64, 9.53, 4.3]]}}, "density": {"method": "The volume that VASP's r²SCAN gave after the learned potential's quench.", "known_error": "Against 31 measured amorphous metals it was 3% high on average, and its root-mean-square error in a change was 9%.", "g_per_cm3": 7.6}}